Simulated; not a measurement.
{"formula": "CuAu5", "space_group": "C2/m", "property": "Bader charges", "method": {"name": "r²SCAN, with Bader's analysis of the density", "program": "our DFT code", "known_error": "In our tests on over 100 crystals, our DFT code's and VASP's mean charges of an element differed by 0.01 e in the median, and by about 0.3 e at most, in perchlorates, where our DFT code's match a calculation with all the electrons."}, "notes": ["A Bader charge is not an oxidation state: in a salt it's usually smaller, and in an alloy it also counts how the atoms share the space.", "Our own script averages the atoms' charges, and gives any maximum of the density on a bond between two like atoms of a non-metal or metalloid to those atoms.", "Electrons between the atoms, as in an electride, count as an atom's unless the density has a maximum there.", "The values leave out spin–orbit coupling."], "caution": "The crystal's structure or ground state is in some doubt; see the notes after the results.", "structure": {"cell": {"a": 12.22, "b": 2.899, "c": 5.807, "beta": 103.59}, "sites": [["Cu", "2a", 0, 0, 0], ["Au", "2c", 0, 0, 0.5], ["Au", "4i", 0.3371, 0, 0.6769], ["Au", "4i", 0.3404, 0, 0.1595]], "relaxed_in": "r²SCAN", "starting_structure": "a calculated one from the Alexandria database"}, "values": {"mean_charges_e": {"Cu": 0.4, "Au": -0.08}, "mean_basin_volumes_Å3": {"Cu": 11.6, "Au": 17.7}}, "ground_state": {"method": "r²SCAN", "program": "our DFT code", "energy_above_hull_meV_per_atom": 19, "magnetic_order": "none"}, "notes_on_the_results": {"notes": ["The remaining notes are on the crystal's structure and ground state.", "The crystal's relaxation began in space group Cm with 6 atoms in the primitive cell, and ended within 0.03 Å of the higher symmetry of space group C2/m.", "Another structure of this formula, one from Alexandria in space group P4/mmm, lies 18 meV per atom below the crystal."]}, "run_times": {"this_property": ["Our DFT code, r²SCAN single point with Bader charges (6 atoms, 972 k-points): 55 s on 4 vCPUs (Intel Xeon)."]}}